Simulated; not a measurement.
{"formula": "SrCo2GeAs", "space_group": "I4mm", "property": "altermagnetism and spin splitting", "method": {"name": "r²SCAN", "program": "dft", "known_error": "Its classing of a given order agreed with a second analysis for all 137 antiferromagnets in our tests, so it is as sure as the calculated order and structure."}, "notes": ["In the calculated order, spins are opposed in half of the Co–Co pairs at 2.86 Å and in all at 4.04 Å. The real crystal's pattern can be another.", "The remaining notes are on the crystal's structure and ground state.", "r²SCAN puts the magnetic metals Cr, Fe and Co too low in energy beside many of their compounds, so one that has been made can seem unstable, most of all where that element is among its competing phases.", "r²SCAN can give a metal moments that are too large, or that the real one lacks, and can choose the wrong order."], "caution": "The crystal's structure or ground state is in some doubt; see the notes after the results.", "values": {"is_altermagnet": false, "largest_spin_moment_within_a_sphere_μB": 1.01, "best_other_order_less_best_altermagnet_meV_per_magnetic_atom": -79}, "structure": {"cell": {"a": 4.044, "c": 10.887}, "sites": [["Sr", "2a", 0, 0, 0], ["Co", "4b", 0, 0.5, 0.2473], ["Ge", "2a", 0, 0, 0.3531], ["As", "2a", 0, 0, 0.6417]], "relaxed_in": "r²SCAN", "starting_structure": "a calculated one from the Open Quantum Materials Database"}, "ground_state": {"method": "r²SCAN", "program": "dft", "energy_above_hull_meV_per_atom": 80, "magnetic_order": "antiferromagnetic"}, "notes_on_the_results": {"notes": ["It isn't an altermagnet, since a translation takes one spin's atoms to the other's, which makes the two spins' bands the same at every k-point. Of the orders that were searched, the best altermagnet lies 79 meV per Co higher. That compares the best order of each sort on the structure and k-points of the search's rougher runs, and so leaves out what each gains by relaxing.", "The remaining notes are on the crystal's structure and ground state.", "In its magnetic order, a distortion strains the crystal by up to 1.4%, which is averaged out in the structure that is given."]}}